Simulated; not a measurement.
{"formula": "Y7Ni2Te2", "space_group": "Imm2", "property": "relaxed structure and formation energy", "method": {"name": "r²SCAN", "program": "dft", "known_error": "On alloys and other crystals with few anions or none in our tests, it missed measured formation enthalpies by 0.05 eV per atom and volumes by 1.5% on average. Its competing phases and elements may have used any of our builds. Put on one zero, their energies agreed within 0.13 meV per atom in nine of ten, but about one magnetic run in fifty ended in another state."}, "notes": ["A learned potential took the relaxation's first steps, and DFT finished it. No distortion of lower symmetry was looked for, except any that an order of spins or orbitals brings, so the crystal may be unstable against one.", "The values with spin–orbit coupling rest on a further run, with no atom moved and the spins started along c. All the others leave it out.", "The hull is built from a list of measured and predicted phases of these elements, in the same method. Most of those were relaxed by a learned potential and then loosely by DFT, which in a few left the potential's cell as it was.", "In our tests the cohesive energies of 22 transition metals missed by 0.4 eV per atom on average, and a compound carries its elements' errors in proportion.", "The states at the Fermi level are averaged over about 0.1 eV.", "A label such as Y1 counts that element's sites, in the structure's order.", "The formation energy is relative to hcp Y (ferromagnetic in r²SCAN, unlike the real metal; the moments lower that metal by about 40 meV per Y atom), ferromagnetic fcc Ni and trigonal Te.", "Our list of phases has no other structure of this formula, so none was compared."], "caution": "Some of these results are doubtful; see the notes after them.", "values": {"formation_energy_eV_per_atom": -0.736, "energy_above_hull_meV_per_atom": 0, "cohesive_energy_eV_per_atom": 4.62, "band_gap_eV": 0.0, "states_at_fermi_level_per_eV_per_atom": 0.67, "unenhanced_sommerfeld_coefficient_mJ_per_K2_per_mol_of_atoms": 1.58, "density_g_per_cm3": 5.63, "volume_Å3_per_atom": 26.68, "magnetic_order": "ferromagnetic", "kind_of_order_is_decided_in_this_method": false, "net_moment_μB_per_formula_unit": 0.91, "formation_energy_with_spin_orbit_eV_per_atom": -0.733, "band_gap_with_spin_orbit_eV": 0.0, "states_at_fermi_level_with_spin_orbit_per_eV_per_atom": 0.67, "dimensions_of_bonding": 3, "is_polar": true, "nearest_neighbours_Å": {"Y–Ni": 2.8, "Y–Te": 3.15}, "neighbours": {"Y1": "3 Te (2 at 3.19 and 1 at 3.27 Å), 10 Y (4 at 3.67, 4 at 3.72 and 2 at 3.87 Å) and 2 Ni at 3.81 Å", "Y2": "2 Ni at 2.81 Å (87° apart), 3 Te (1 at 3.15 and 2 at 3.19 Å) and 3 Y (1 at 3.45 and 2 at 3.61 Å)", "Y3": "3 Ni (2 at 2.80 and 1 at 3.21 Å, the nearest two 87° apart), 1 Te at 3.24 Å and 8 Y at 3.41 to 3.67 Å", "Y4": "2 Ni at 2.85 Å (85° apart), 2 Te at 3.16 Å and 10 Y at 3.41 to 3.96 Å [1 more Ni at 3.82 Å]", "Ni": "9 Y (6 at 2.80 to 2.85, 1 at 3.21 and 2 at 3.81 to 3.82 Å)", "Te1": "7 Y (2 at 3.15, 4 at 3.16 and 1 at 3.27 Å)", "Te2": "8 Y (6 at 3.19 and 2 at 3.24 Å)"}, "shortest_distances_of_other_pairs_Å": {"Ni–Ni": 3.87}, "lowest_mixture_of_other_formulas": [{"formula": "Y3Ni", "space_group": "Pnma", "share_of_atoms": 0.545, "formation_energy_eV_per_atom": -0.206, "structure_is_from": "the Materials Project"}, {"formula": "Y6NiTe5", "space_group": "C2/m", "share_of_atoms": 0.436, "formation_energy_eV_per_atom": -1.414, "structure_is_by_analogy": true}, {"formula": "YNi", "space_group": "Pnma", "share_of_atoms": 0.018, "formation_energy_eV_per_atom": -0.374, "structure_is_from": "the Materials Project"}], "energy_above_that_mixture_meV_per_atom": 0}, "structure": {"cell": {"a": 3.87, "b": 15.625, "c": 9.706}, "sites": [["Y", "2a", 0, 0, 0], ["Y", "4d", 0, 0.1305, 0.416], ["Y", "4d", 0, 0.3134, 0.6157], ["Y", "4d", 0, 0.3549, 0.2711], ["Ni", "4d", 0, 0.2394, 0.9245], ["Te", "2a", 0, 0, 0.6633], ["Te", "2b", 0, 0.5, 0.7607]], "relaxed_in": "r²SCAN", "before_relaxation": {"source": "a calculated one, made by putting other elements into a structure from the Materials Project or the Crystallography Open Database and relaxing it with the learned potential PET-OMat", "space_group": "Imm2", "cell": {"a": 3.873, "b": 15.606, "c": 9.633}, "sites": [["Y", "2a", 0, 0, 0], ["Y", "4d", 0, 0.1309, 0.4176], ["Y", "4d", 0, 0.3151, 0.6182], ["Y", "4d", 0, 0.3543, 0.2675], ["Ni", "4d", 0, 0.2383, 0.9261], ["Te", "2a", 0, 0, 0.6641], ["Te", "2b", 0, 0.5, 0.7617]]}}, "notes_on_the_results": {"notes": ["Through its 1 to 3 Te, each Y shares a face with 0 to 1 Y, edges with 0 to 2 Y, and corners with 7 to 16 Y (Y–Te–Y 68 to 141°). That count leaves out Ni.", "The relaxed crystal is itself among the listed phases, one built by analogy with a form of Er₇Ni₂Te₂.", "The magnetic order is undecided, since the lowest states are too close to rank with confidence. DFT often gives a metal weak moments that the real one lacks, so this one's may not be real."]}, "run_times": {"relaxation_and_ground_state": ["r²SCAN single point, 9 runs (11 atoms): from 14 s (135 k-points, light settings) to 71 s (135 k-points, spin-polarised, light settings) on 4 vCPUs (AMD EPYC), summing to 8.0 min.", "r²SCAN single point, 4 runs (spin-polarised): from 24 s (11 atoms, 135 k-points, light settings) to 2.5 min (22 atoms, 72 k-points, light settings) on 16 vCPUs (AMD EPYC), summing to 4.7 min.", "r²SCAN relaxation, 2 runs (11 atoms, 144 k-points): 16 s (5 steps) and 83 s (spin-polarised, 6 steps) on 16 vCPUs (AMD EPYC).", "r²SCAN single point with band energies (11 atoms, 320 k-points, bands at 160 k-points, spin-polarised): 75 s on 16 vCPUs (AMD EPYC).", "r²SCAN single point with density of states (11 atoms, 81 k-points, 648-point k-mesh for the density of states, spin-polarised): 31 s on 16 vCPUs (AMD EPYC).", "r²SCAN+SOC single point with density of states (11 atoms, 81 k-points, 648-point k-mesh for the density of states): 79 s on 16 vCPUs (AMD EPYC).", "Together these used 3.0 vCPU-hours."]}}